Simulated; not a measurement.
{"material": "amorphous SiO₂/largely crystalline HfO₂ with an oxide layer of 50% Na and 50% Zr", "family": "dipole layers between amorphous silica and largely crystalline hafnia", "design": {"dopant": "Zr", "codopant": "Na", "share": 50}, "added_cations_1e14_per_cm2": {"Na": 3.63, "Zr": 3.63}, "method": "Learned potentials made this structure. NEP89 quenched the two films, and PET-MAD relaxed them, and then, with every mass set to 25 u, melted the middle of the stack at 5000 K, held it at 3200 K for 4.5 ps, cooled it to 1400 K in 9 ps and then to 100 K, and relaxed it. r²SCAN at 500 eV (PAW, Γ point, dipole correction) then relaxed it for up to 12 steps, towards 0.12 eV/Å. Atoms tagged 0 stayed where the potentials put them, and those tagged 2 moved as one body. The undoped stacks' and crystalline oxides' values were calculated beforehand in the DFT code, with the same PAW files. A threshold shift is the vacuum step of a blank, which is the same stack with a layer of HfO₂, less this stack's.", "check_against_measurements": "This method missed its check: for six elements, differences between mean shifts were 0.32 V off, where 0.25 was allowed and predicting no change gives 0.44. That supports a large change's direction, and not its size. The other quantities are unchecked. No measured shift was compared for Na. No measured shift was compared for Zr.", "limits": "There is no silicon channel, gate metal or fixed charge, and the layer was put at the interface by hand. The potentials have no explicit long-range electrostatics. PET-MAD's energies favour large dipoles more than r²SCAN's do, so it probably exaggerates differences between layers. The slab's free faces can set its gap. The melt's height is fixed by an assumed volume for each oxide, which the added thickness mostly repeats.", "note": "This is one small glass. Its step scatters from glass to glass by 0.6 to 1.2 V, depending on the layer, so only the mean of many is a prediction. A state's shares are as the DFT code divides it among the atoms, and another division would give other shares.", "zero_of_the_shifts": "The blank only adds HfO₂ to HfO₂, which should shift nothing, yet its vacuum step lies 0.26 ± 0.05 V from that of the stack with no layer, for an unknown cause. So the zero of these shifts is unsure by about that much, and those from the blank were mostly more negative than the measured ones.", "threshold_shift_of_all_cells_V": {"mean": -0.966, "standard_error": 0.083, "cells": 127, "mean_from_the_stack_with_no_layer": -0.701}, "r2SCAN": {"vacuum_step_hafnia_less_silica_eV": -0.776, "slab_gap_eV": 4.099, "highest_filled_state_shares": {"Si": 0.0, "O": 0.96, "Hf": 0.04, "Na": 0.0, "Zr": 0.0}, "lowest_empty_state_shares": {"Si": 0.0, "O": 0.39, "Hf": 0.5, "Na": 0.01, "Zr": 0.09}, "threshold_shift_V": -0.472, "largest_force_left_eV_per_angstrom": 0.107, "dopants": {"Na": {"effective_coordination_number": 4.5, "oxygen_bond_angstrom": 2.388, "share_of_its_oxygens_on_Si": 0.6, "share_of_its_oxygens_on_Hf": 0.65}, "Zr": {"effective_coordination_number": 4.92, "oxygen_bond_angstrom": 2.063, "share_of_its_oxygens_on_Si": 0.22, "share_of_its_oxygens_on_Hf": 0.78}}, "Si_O_Si_bridges": 42, "oxygens_on_one_Si": 12, "O_O_bonds": 0}, "structure_from_the_learned_potentials": {"cell_angstrom": [10.5, 10.5, 29.0], "elements": "Si O O O O O O Si O Si O O Si O Si Si O O O O O O O Si O Si Si Si O Si O O Si O Si O O O Si Si O O O O O O Si Si O O O O O O Si Si O O O O O Si Si O O O O Si O Si O Si Hf O O Hf O O Hf Hf Hf O O Hf O O Hf O O O O O O Hf Hf O O Hf O O O O O O O O Hf O O Hf O O Hf Hf O O Hf O O O O O O Hf O Hf O O O Hf O O O Hf Hf Hf Hf O O O O O Hf Hf Na Na O O O O Na O Na Zr Zr O O O O Zr O Zr", "tags": "111010101010111010011001010101100011111010010110000111001101001101000001211112221112221121212212111211121112221221221211222121111212212121212222111111111111111111", "positions_angstrom": [[6.553, 3.722, 11.81], [2.958, 8.833, 11.946], [0.223, 6.945, 16.387], [4.388, 4.452, 6.349], [1.945, 6.415, 11.492], [7.135, 4.186, 6.282], [2.183, 0.43, 13.465], [8.097, 5.47, 6.658], [7.183, 2.596, 12.735], [2.338, 1.19, 6.094], [6.177, 1.285, 10.099], [5.652, 2.505, 7.727], [5.555, 7.53, 9.925], [6.881, 6.582, 10.155], [1.036, 7.405, 15.055], [0.326, 8.301, 8.719], [8.137, 8.834, 11.788], [5.387, 7.601, 8.327], [7.51, 8.94, 7.26], [6.571, 10.365, 13.009], [2.288, 3.004, 12.712], [2.685, 3.723, 8.062], [7.8, 0.941, 7.851], [0.978, 2.923, 11.735], [9.202, 10.196, 5.705], [4.684, 1.704, 10.773], [0.176, 9.542, 6.036], [0.605, 5.965, 12.314], [9.549, 5.746, 5.957], [3.424, 10.095, 12.845], [9.874, 6.897, 11.862], [5.148, 8.707, 6.065], [6.307, 1.23, 8.498], [0.181, 9.492, 7.65], [2.657, 7.719, 10.82], [4.655, 5.91, 14.299], [9.598, 8.375, 9.731], [4.079, 7.021, 10.396], [7.312, 5.205, 9.394], [5.132, 10.328, 6.321], [6.22, 5.149, 12.469], [1.743, 5.409, 6.121], [5.978, 4.854, 8.563], [0.308, 4.433, 11.902], [0.517, 6.892, 7.928], [3.611, 1.804, 9.59], [6.097, 6.233, 13.681], [0.481, 6.482, 6.354], [0.49, 7.967, 5.569], [2.345, 2.781, 5.636], [3.814, 0.568, 5.776], [5.805, 8.887, 10.781], [1.726, 8.342, 9.633], [10.442, 1.784, 12.225], [2.765, 4.144, 6.491], [6.256, 7.944, 6.996], [7.538, 4.039, 10.512], [7.342, 5.994, 14.694], [8.501, 5.274, 8.233], [4.223, 0.618, 11.849], [6.557, 0.323, 5.659], [7.849, 10.387, 6.589], [6.615, 8.984, 12.214], [0.026, 9.562, 11.969], [1.267, 0.123, 5.464], [1.265, 2.663, 10.076], [5.297, 0.058, 7.947], [2.272, 2.344, 8.807], [1.971, 1.234, 7.677], [5.749, 4.013, 7.173], [7.004, 6.656, 6.378], [9.601, 8.417, 11.366], [9.961, 2.19, 23.101], [2.725, 0.192, 19.758], [7.464, 4.171, 19.91], [1.605, 7.412, 17.91], [2.87, 0.768, 16.453], [3.563, 3.938, 23.527], [2.12, 7.437, 22.006], [4.711, 5.687, 23.094], [2.684, 2.232, 14.648], [7.424, 2.863, 15.49], [2.754, 3.989, 15.586], [9.959, 5.689, 23.109], [5.961, 5.688, 21.509], [6.003, 0.436, 23.475], [9.366, 2.019, 19.486], [8.243, 1.89, 17.785], [8.811, 7.44, 23.536], [4.216, 9.613, 14.179], [8.814, 0.446, 23.535], [0.512, 8.881, 14.602], [8.812, 3.938, 23.531], [4.71, 9.184, 23.099], [9.5, 9.011, 19.416], [0.71, 9.182, 21.524], [2.665, 5.727, 17.805], [5.806, 4.881, 19.003], [3.077, 8.971, 17.78], [0.754, 3.94, 23.474], [2.376, 7.636, 19.886], [5.498, 2.889, 18.685], [0.31, 1.89, 17.72], [3.238, 9.186, 21.712], [8.213, 9.162, 17.937], [7.9, 7.532, 19.955], [0.135, 0.23, 13.634], [8.49, 2.19, 21.712], [0.754, 0.439, 23.474], [7.376, 7.439, 22.002], [10.347, 7.12, 19.093], [3.562, 7.437, 23.526], [9.962, 9.188, 23.111], [6.585, 7.98, 18.178], [8.489, 9.191, 21.725], [3.235, 5.687, 21.71], [6.406, 1.171, 18.314], [0.717, 2.188, 21.518], [10.068, 3.959, 19.416], [7.627, 0.7, 19.896], [0.709, 5.692, 21.522], [3.241, 2.186, 21.717], [6.004, 3.944, 23.474], [1.639, 0.358, 18.062], [3.563, 0.435, 23.53], [3.898, 8.926, 19.672], [0.652, 1.854, 14.988], [5.502, 9.766, 18.644], [4.654, 2.027, 14.323], [7.377, 0.44, 22.007], [0.474, 9.276, 17.86], [8.488, 5.69, 21.721], [6.002, 7.434, 23.47], [3.732, 5.604, 16.087], [7.374, 3.94, 22.002], [9.451, 2.161, 16.076], [4.71, 2.187, 23.106], [5.144, 7.026, 19.224], [5.964, 2.194, 21.524], [5.477, 4.96, 16.974], [0.753, 7.439, 23.484], [5.964, 9.183, 21.517], [2.125, 3.937, 22.001], [2.126, 0.436, 22.003], [8.414, 1.25, 11.299], [3.668, 4.865, 12.344], [7.555, 5.868, 18.025], [5.945, 0.513, 16.323], [8.895, 0.614, 14.767], [6.161, 7.723, 13.102], [9.217, 8.904, 15.998], [2.574, 7.391, 15.69], [1.028, 4.176, 17.356], [7.568, 4.739, 16.166], [4.383, 9.655, 16.16], [5.052, 3.195, 11.332], [10.325, 0.346, 19.717], [5.56, 8.028, 16.479], [0.93, 6.262, 13.876], [9.069, 5.629, 19.593], [9.456, 4.163, 16.339], [6.497, 1.396, 14.347]]}, "structure_after_r2SCAN": {"cell_angstrom": [10.5, 10.5, 29.0], "elements": "Si O O O O O O Si O Si O O Si O Si Si O O O O O O O Si O Si Si Si O Si O O Si O Si O O O Si Si O O O O O O Si Si O O O O O O Si Si O O O O O Si Si O O O O Si O Si O Si Hf O O Hf O O Hf Hf Hf O O Hf O O Hf O O O O O O Hf Hf O O Hf O O O O O O O O Hf O O Hf O O Hf Hf O O Hf O O O O O O Hf O Hf O O O Hf O O O Hf Hf Hf Hf O O O O O Hf Hf Na Na O O O O Na O Na Zr Zr O O O O Zr O Zr", "tags": "111010101010111010011001010101100011111010010110000111001101001101000001211112221112221121212212111211121112221221221211222121111212212121212222111111111111111111", "positions_angstrom": [[6.559, 3.698, 11.757], [2.929, 8.752, 11.94], [0.145, 6.9, 16.224], [4.388, 4.452, 6.349], [1.906, 6.349, 11.378], [7.135, 4.186, 6.282], [2.146, 0.39, 13.367], [8.097, 5.47, 6.658], [7.206, 2.574, 12.663], [2.338, 1.19, 6.094], [6.176, 1.267, 10.094], [5.652, 2.505, 7.727], [5.557, 7.51, 9.912], [6.892, 6.578, 10.143], [0.979, 7.349, 14.906], [0.326, 8.301, 8.719], [8.121, 8.781, 11.794], [5.387, 7.601, 8.327], [7.51, 8.94, 7.26], [6.544, 10.375, 12.892], [2.238, 2.97, 12.604], [2.685, 3.723, 8.062], [7.8, 0.941, 7.851], [0.915, 2.886, 11.656], [9.202, 10.196, 5.705], [4.676, 1.681, 10.751], [0.176, 9.542, 6.036], [0.563, 5.907, 12.2], [9.549, 5.746, 5.957], [3.392, 10.052, 12.776], [9.839, 6.856, 11.772], [5.148, 8.707, 6.065], [6.307, 1.23, 8.498], [0.181, 9.492, 7.65], [2.645, 7.672, 10.782], [4.602, 5.873, 14.157], [9.556, 8.354, 9.678], [4.084, 6.994, 10.384], [7.318, 5.201, 9.386], [5.132, 10.328, 6.321], [6.227, 5.135, 12.384], [1.743, 5.409, 6.121], [5.978, 4.854, 8.563], [0.231, 4.386, 11.798], [0.517, 6.892, 7.928], [3.61, 1.814, 9.572], [6.048, 6.234, 13.571], [0.481, 6.482, 6.354], [0.49, 7.967, 5.569], [2.345, 2.781, 5.636], [3.814, 0.568, 5.776], [5.819, 8.908, 10.688], [1.724, 8.347, 9.616], [10.381, 1.742, 12.127], [2.765, 4.144, 6.491], [6.256, 7.944, 6.996], [7.544, 4.008, 10.464], [7.307, 6.048, 14.578], [8.501, 5.274, 8.233], [4.186, 0.555, 11.765], [6.557, 0.323, 5.659], [7.849, 10.387, 6.589], [6.585, 8.978, 12.14], [0.006, 9.541, 11.856], [1.267, 0.123, 5.464], [1.222, 2.637, 10.018], [5.297, 0.058, 7.947], [2.272, 2.344, 8.807], [1.971, 1.234, 7.677], [5.749, 4.013, 7.173], [7.004, 6.656, 6.378], [9.57, 8.382, 11.309], [9.895, 2.121, 22.862], [2.655, 0.152, 19.566], [7.408, 4.119, 19.678], [1.563, 7.358, 17.727], [2.825, 0.756, 16.296], [3.497, 3.87, 23.289], [2.054, 7.368, 21.767], [4.645, 5.618, 22.855], [2.646, 2.194, 14.544], [7.374, 2.863, 15.337], [2.7, 3.956, 15.454], [9.893, 5.62, 22.871], [5.895, 5.619, 21.27], [5.937, 0.368, 23.236], [9.313, 1.969, 19.298], [8.149, 1.916, 17.617], [8.745, 7.371, 23.298], [4.217, 9.632, 14.1], [8.748, 0.377, 23.297], [0.475, 8.824, 14.445], [8.746, 3.869, 23.292], [4.644, 9.116, 22.861], [9.462, 8.952, 19.219], [0.644, 9.114, 21.286], [2.637, 5.673, 17.664], [5.739, 4.869, 18.829], [3.026, 8.932, 17.596], [0.688, 3.872, 23.235], [2.339, 7.581, 19.674], [5.372, 2.892, 18.52], [0.224, 1.836, 17.544], [3.172, 9.117, 21.473], [8.181, 9.125, 17.736], [7.86, 7.475, 19.736], [0.103, 0.202, 13.532], [8.424, 2.121, 21.473], [0.688, 0.37, 23.236], [7.31, 7.37, 21.764], [10.31, 7.06, 18.908], [3.496, 7.368, 23.288], [9.896, 9.12, 22.873], [6.567, 7.957, 17.978], [8.423, 9.122, 21.486], [3.169, 5.619, 21.472], [6.324, 1.195, 18.156], [0.651, 2.119, 21.28], [10.036, 3.901, 19.231], [7.562, 0.641, 19.676], [0.643, 5.623, 21.284], [3.175, 2.117, 21.479], [5.938, 3.875, 23.236], [1.574, 0.311, 17.889], [3.497, 0.366, 23.292], [3.87, 8.862, 19.471], [0.605, 1.855, 14.845], [5.439, 9.75, 18.405], [4.618, 2.065, 14.176], [7.311, 0.371, 21.769], [0.435, 9.217, 17.677], [8.422, 5.622, 21.483], [5.936, 7.365, 23.232], [3.684, 5.557, 15.936], [7.308, 3.872, 21.764], [9.394, 2.152, 15.917], [4.644, 2.118, 22.868], [5.097, 7.045, 19.04], [5.898, 2.125, 21.285], [5.434, 4.944, 16.806], [0.687, 7.371, 23.245], [5.898, 9.114, 21.279], [2.059, 3.868, 21.763], [2.06, 0.367, 21.765], [8.353, 1.155, 11.26], [3.645, 4.814, 12.224], [7.502, 5.848, 17.837], [5.899, 0.546, 16.185], [8.864, 0.561, 14.652], [6.05, 7.721, 12.982], [9.157, 8.854, 15.798], [2.509, 7.333, 15.552], [1.002, 4.103, 17.206], [7.536, 4.736, 16.001], [4.367, 9.64, 16.075], [5.048, 3.166, 11.309], [10.267, 0.286, 19.512], [5.536, 8.004, 16.292], [0.897, 6.182, 13.757], [9.029, 5.569, 19.374], [9.414, 4.152, 16.191], [6.433, 1.385, 14.252]]}, "run_times": ["melt and quench of 2 cells with the learned potential PET-MAD, 64 runs (162 atoms): 2,088 to 6,656 s each on 4 vCPUs (AMD EPYC, Intel Xeon).", "r²SCAN relaxation, 127 runs (162 atoms): 109 to 982 s each on 16 vCPUs (AMD EPYC, Intel Xeon).", "HSE06 single point, 4 runs (162 atoms): 477 to 1,001 s each on 16 vCPUs (AMD EPYC, Intel Xeon)."]}